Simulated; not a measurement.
{"formula": "ZnZr4S8", "space_group": "R-3m", "property": "plasma frequency and Fermi velocity", "method": {"name": "r²SCAN", "program": "The DFT code and BoltzTraP2 26.3.1", "known_error": "In our tests on 28 metals, its plasma frequencies missed the measured ones by 13% in the median and were mostly too high, most of all in the magnets Fe and FeSn, at 1.7 and 2.6 times the measured."}, "notes": ["BoltzTraP2 interpolated the bands from 85 irreducible k-points. The sums over the Fermi surface are at 300 K, without spin–orbit coupling. The plasma frequency is Drude's, unscreened. All electrons are taken to have one mean free path λ, which isn't calculated. Correlations that make electrons heavier are left out."], "values": {"plasma_frequency_eV": 2.59, "rms_fermi_velocity_1e5_m_per_s": 3.42, "resistivity_times_mean_free_path_1e-16_ohm_m2": 26.9, "lowest_plasma_frequency_eV": 1.97, "highest_plasma_frequency_eV": 2.85, "resistivity_times_mean_free_path_along_best_axis_1e-16_ohm_m2": 22.7, "resistivity_times_mean_free_path_along_worst_axis_1e-16_ohm_m2": 42.7}, "structure": {"cell": {"a": 7.248, "c": 18.587}, "sites": [["Zn", "3a", 0, 0, 0], ["Zr", "3b", 0, 0, 0.5], ["Zr", "9d", 0.5, 0, 0.5], ["S", "6c", 0, 0, 0.2458], ["S", "18h", 0.1643, 0.8357, 0.0844]], "relaxed_in": "r²SCAN", "starting_structure": "a calculated one from the Alexandria database"}, "ground_state": {"method": "r²SCAN", "program": "dft", "energy_above_hull_meV_per_atom": 88, "magnetic_order": "none"}, "notes_on_the_results": {"notes": ["The plasma frequency is 2.85 eV in the ab plane and 1.97 along c, with a root mean square of 2.59. On their own k-mesh, these sums have 0.48 states per eV and atom at the Fermi level.", "The resistivity times λ is 22.7 × 10⁻¹⁶ Ω m² in the ab plane and 42.7 along c, with a harmonic mean of 26.9."]}, "run_times": {"this_property": ["r²SCAN single point with band energies, 3 runs (13 atoms, 196 k-points): from 6 s (bands at 40 k-points) to 26 s (bands at 320 k-points) on 16 vCPUs, summing to 39 s.", "BoltzTraP2, band interpolation and Boltzmann transport, 2 runs (13 atoms, 3 bands): 2 s (40 irreducible k-points) and 3 s (85 irreducible k-points) on 4 vCPUs (AMD EPYC).", "Together these used 11 vCPU-minutes."]}}